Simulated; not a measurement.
{"formula": "TlSrUCl6", "space_group": "P-31c", "property": "magnetic ordering temperature, exchange couplings and magnons", "method": {"name": "r²SCAN+U (U = 1 eV on uranium) fit to collinear orders' energies, with a classical Monte Carlo", "program": "The DFT code and UppASD 6.0.2", "known_error": "Our tests had too few crystals with such spins to give its error."}, "notes": ["These values belong to the calculated collinear order, which may well not be the real one, and another order would have others.", "The couplings are from the energies of collinear orders, with the relaxed crystal held. 9 runs were made, in cells of up to 36 atoms. The k-meshes have 9 to 18 points.", "The Curie–Weiss temperature is much rougher than an ordering temperature, and can have the wrong sign where couplings compete.", "With the same couplings, quantum spins S would have mean-field and Curie–Weiss temperatures (S + 1)/S times as large as these classical ones.", "With a U the couplings and magnons may still be too strong. Classical spins order too low, which can hide that in the temperature.", "The remaining notes are on the crystal's structure and ground state.", "The ground state's moments on uranium are the spins alone, without the orbital moments that spin–orbit coupling brings. The real moments on uranium, and their order, may be quite different, or they may vanish.", "In our tests on UO₂, CeO₂ and CeF₃, the gap in r²SCAN+U was about 1 to 3 eV too narrow (against the measured gaps in Chen and Kaltsoyannis, J. Phys. Chem. C 126, 11426, 2022; Lukens et al., Chemical Science, 2023; and Itoh et al., Journal of Luminescence, 2009).", "With spin–orbit coupling a gap in r²SCAN+U is usually too narrow, so it needn't be nearer the real one than the gap without.", "r²SCAN+U can choose the wrong magnetic order, or give one to a crystal that really has none."], "caution": "Some of these results are doubtful; see the notes after them.", "structure": {"cell": {"a": 7.501, "c": 13.031}, "sites": [["Tl", "2b", 0, 0, 0], ["Sr", "2c", "1/3", "2/3", 0.25], ["U", "2d", "2/3", "1/3", 0.25], ["Cl", "12i", 0.0122, 0.3715, 0.6323]], "relaxed_in": "r²SCAN+U (U = 1 eV on uranium)", "starting_structure": "a calculated one from the Alexandria database"}, "values": {"curie_temperature_K": null}, "ground_state": {"method": "r²SCAN+U", "program": "dft", "energy_above_hull_meV_per_atom": 63, "magnetic_order": "ferromagnetic", "kind_of_order_is_decided_in_this_method": false}, "notes_on_the_results": {"notes": ["The fit is too poor for any of the figures below to be given as a value. Such a misfit comes from couplings of more than two spins, from orbitals that are filled differently in different orders, or from longer couplings than could be fitted.", "They are fitted to E = −Σ J e·e over pairs of unit vectors, so a positive J favours parallel spins. There are 2 couplings, out to 7.8 Å, which take in those of longer bonds. The fit misses the energies by 0.02 meV per spin, where those energies span 0.09 meV per spin. The spins are U 3.0 μB, by the orders' net moments. Spin–orbit coupling is left out, and the functional describes the f moments of U badly, so what follows may be far from the truth.", "The chief couplings in meV, each with the first atom's number of such neighbours: U–U +0.01 (6 at 7.50 Å), +0.01 (6 at 7.82 Å).", "All of one atom's couplings add up to: U +0.11 meV.", "In the model this order is stable against every small turn, so no spiral, canting or other order lies lower.", "In a classical Monte Carlo (UppASD) it orders at 0.35 K, against 0.44 K in mean field. The Curie–Weiss temperature is +0.44 K for these classical spins.", "Magnons, by UppASD's linear spin-wave theory without anisotropy: their band is 0.10 meV wide, and the stiffness D of ħω = Dq² is 0.72 meV Å², the geometric mean of three principal values that run from 0.54 to 0.83. That is an exchange stiffness A of 0.00 pJ/m.", "The remaining notes are on the crystal's structure and ground state.", "The magnetic order is undecided, since the lowest states are too close to rank with confidence. The spins lie 7.5 Å or more apart and hardly couple, so they would be paramagnetic at all but the lowest temperatures.", "The gap depends on the order: in r²SCAN+U and on the same k-points, another state, with opposed spins and no net moment, has a gap that is 0.07 eV wider."]}, "run_times": {"this_property": ["r²SCAN+U single point, 2 runs (18 atoms, 18 k-points, spin-polarised): 53 to 70 s each on 4 vCPUs (Intel Xeon).", "r²SCAN+U single point, 7 runs (36 atoms, spin-polarised): from 36 s (9 k-points) to 79 s (12 k-points) on 16 vCPUs (Intel Xeon), summing to 5.8 min.", "UppASD, classical Heisenberg Monte Carlo temperature scan with the model's ground state and spin waves (2 spins and 12 couplings per cell, supercells of some thousands of spins): 18 s on 16 vCPUs (Intel Xeon).", "Together these used 1.8 vCPU-hours."]}}